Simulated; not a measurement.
{"formula": "Ta0.5Zr0.5Ir3", "space_group": "Pm-3m", "property": "random alloy", "of": {"alloy": "Ta1-xZrxIr3", "x": 0.5}, "method": {"name": "r²SCAN on a special quasirandom cell of 64 atoms, at 0 K and without the entropy of mixing", "program": "The DFT code, and icet 4.0 for the arrangement", "known_error": "We have no test on such alloys, and in our tests on eight alloys of two metals, the mixing energy missed the measured or fitted one by 17 meV per atom on average, and by 48 in Cu–Au."}, "notes": ["Neither end member was found to have moments, and the cell was calculated without spin.", "The distances are means over each shared site's 12 nearest atoms."], "values": {"mixing_energy_meV_per_atom": -10.7, "interaction_parameter_eV_per_shared_site": -0.172, "formation_energy_eV_per_atom": -0.787, "density_g_per_cm3": 19.55, "volume_Å3_per_atom": 15.13, "volume_above_vegards_law_percent": 0.0, "mean_nearest_neighbour_distances_Å": {"Ta–Ir": 2.76, "Zr–Ir": 2.8}}, "structure": {"cell": {"a": 3.926}, "sites": [[{"Ta": 0.5, "Zr": 0.5}, "1a", 0, 0, 0], ["Ir", "3c", 0, 0.5, 0.5]], "relaxed_in": "r²SCAN", "starting_structure": "one between the relaxed TaIr3 and ZrIr3, both begun in the structure of TaIr3, which is a measured one from the Crystallography Open Database"}, "ground_state": {"method": "r²SCAN", "program": "dft", "energy_above_hull_meV_per_atom": 0}, "notes_on_the_results": {"notes": ["Among measured and predicted phases the hull is of ZrTa2Ir9 (P4/mmm) and ZrIr3 (Pm-3m), and lies 9 meV per atom below the end members in this structure, from which the mixing energy is taken. The alloy lies below that hull.", "The mixing energy takes the end members on their usual meshes, and would be −10.9 meV per atom with them on the cell's own k-points. In our tests on small cells of metals, the k-points left errors of up to 4 meV per atom in the mixing energy.", "The structure is the supercell's average, in TaIr3's symmetry, and the atoms lie up to 0.05 Å from its sites. A learned potential took the relaxation's first steps, and DFT finished it.", "The formation energy is relative to bcc Ta, ω-Zr (lower in r²SCAN than its usual form) and fcc Ir.", "Another structure of this formula, one built by analogy with a form of UZrIr₆, in space group P4/mmm, is level with the crystal, and has nearly the same volume."]}, "run_times": {"this_property": ["r²SCAN single point, 17 runs: from 4 s (4 atoms, 9×9×9 k-mesh, light settings) to 14 s (8 atoms, 432 k-points, spin-polarised, light settings) on 4 vCPUs (AMD EPYC), summing to 1.8 min.", "r²SCAN single point (64 atoms, 5×5×5 k-mesh): 6.0 min on 16 vCPUs (AMD EPYC).", "r²SCAN relaxation, 4 runs (4 atoms, 4 steps): from 5 s (686 k-points) to 11 s (3,456 k-points) on 4 vCPUs (AMD EPYC), summing to 33 s.", "r²SCAN relaxation (64 atoms, 60 k-points, 4 steps): 4.9 min on 16 vCPUs (AMD EPYC).", "r²SCAN single point with band energies, 2 runs (4 atoms, 686 k-points, bands at 140 k-points): 5 to 6 s each on 4 vCPUs (AMD EPYC).", "r²SCAN single point with density of states (4 atoms, 2,916 k-points): 6 s on 4 vCPUs (AMD EPYC).", "r²SCAN+SOC single point with density of states (4 atoms, 2,916 k-points): 8 s on 16 vCPUs (AMD EPYC).", "The learned potential PET-MAD, first guess at the structure, which DFT may not use (4 atoms): 9 s on 4 vCPUs (Intel Xeon).", "The learned potential PET-MAD, relaxations of the shaken end members, with the choice of their supercell (64 atoms): 22 s on 4 vCPUs (Intel Xeon).", "icet and the learned potential PET-MAD, search for a special quasirandom structure, and its relaxation to start DFT from (64 atoms): 21 s on 4 vCPUs (Intel Xeon).", "Together these used 3.2 vCPU-hours.", "Of these, the runs added for a random alloy's supercell (methods run: r²SCAN, a learned potential) used 3.1 vCPU-hours.", "A calculation may also rest on runs that weren't added for it.", "Its runs, timed or not, include those on its pure end members."]}}